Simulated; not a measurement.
{"formula": "BaVS3", "space_group": "Pnma", "property": "Bader charges", "method": {"name": "r²SCAN, with Bader's analysis of the density", "program": "our DFT code", "known_error": "In our tests on over 100 crystals, our DFT code's and VASP's mean charges of an element differed by 0.01 e in the median, and by about 0.3 e at most, in perchlorates, where our DFT code's match a calculation with all the electrons."}, "notes": ["Sites are numbered by element in the order of the structure's list, and are given only where an element's atoms differ by 0.05 e or more.", "A Bader charge is not an oxidation state: in a salt it's usually smaller, and in an alloy it also counts how the atoms share the space.", "Our own script averages the atoms' charges, and gives any maximum of the density on a bond between two like atoms of a non-metal or metalloid to those atoms.", "The remaining notes are on the crystal's structure and ground state.", "r²SCAN can choose the wrong magnetic order, or give one to a crystal that really has none."], "caution": "The crystal's structure or ground state is in some doubt; see the notes after the results.", "values": {"mean_charges_e": {"Ba": 1.55, "V": 1.57, "S": -1.04}, "charges_of_unlike_sites_e": {"S1": -1.0, "S2": -1.06}, "mean_basin_volumes_Å3": {"Ba": 26.9, "V": 9.3, "S": 27.5}}, "structure": {"cell": {"a": 5.89, "b": 6.78, "c": 11.882}, "sites": [["Ba", "4c", 0.2952, 0.25, 0.085], ["V", "4c", -0.0089, 0.25, 0.7953], ["S", "4c", 0.3145, 0.25, 0.5475], ["S", "8d", 0.2088, 0.5202, 0.3111]], "relaxed_in": "r²SCAN", "starting_structure": "a calculated one from the Open Quantum Materials Database"}, "ground_state": {"method": "r²SCAN", "program": "our DFT code", "energy_above_hull_meV_per_atom": 9, "magnetic_order": "ferromagnetic", "kind_of_order_is_decided_in_this_method": false}, "notes_on_the_results": {"notes": ["The remaining notes are on the crystal's structure and ground state.", "The crystal's relaxation moved far from the starting structure.", "The magnetic order is undecided, since the lowest states are too close to rank with confidence.", "The gap depends on the order: in r²SCAN and on the same k-points, another state, with opposed spins and no net moment, has a gap that is 0.11 eV wider.", "Without a U, the gap in r²SCAN of a compound with moments on an open d shell can be several times too narrow."]}, "run_times": {"this_property": ["Our DFT code, r²SCAN single point with Bader charges (20 atoms, 80 k-points, spin-polarised): 55 s on 16 vCPUs (Intel Xeon)."]}}